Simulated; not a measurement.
{"formula": "CaBeB2O5", "space_group": "P2_1/c", "property": "dielectric response", "method": {"name": "r²SCAN perturbation theory, at 0 K", "program": "dft", "known_error": "In our tests against measurements, in r²SCAN, electronic permittivities of main-group and closed-shell compounds were typically 4% too high (65 crystals), and static ones under 20 were 4% off (85, mostly measured at room temperature)."}, "notes": ["The indices and the reflectance, at normal incidence, hold well below the gap and above the vibrations, and the polarisability is by Clausius and Mossotti's relation. A single permittivity is a mean over directions, and the single index and the reflectance follow from the mean electronic permittivity. The principal indices are listed lowest first, and the birefringence is their spread.", "Tensors have x along a and y in the plane of a and b, and a Born tensor is that of the atom at its site's listed position, with a row for each direction of the field. An element's sites are numbered in the structure's order.", "The listed frequencies are harmonic, at Γ and transverse, with each degenerate set given once. Stability away from Γ wasn't calculated.", "The remaining notes are on the crystal's structure and ground state.", "The gap in r²SCAN is typically 20 to 30% too narrow, by our tests."], "structure": {"cell": {"a": 5.183, "b": 3.73, "c": 17.171, "beta": 99.62}, "sites": [["Ca", "4e", 0.225, 0.1298, 0.4268], ["Be", "4e", 0.1055, 0.2498, 0.2109], ["B", "4e", 0.2955, 0.5187, 0.5954], ["B", "4e", 0.4032, 0.7336, 0.7874], ["O", "4e", 0.0753, 0.0854, 0.1236], ["O", "4e", 0.16, 0.5358, 0.783], ["O", "4e", 0.2886, 0.7326, 0.5316], ["O", "4e", 0.372, 0.0047, 0.7234], ["O", "4e", 0.4585, 0.6042, 0.3672]], "relaxed_in": "r²SCAN", "starting_structure": "a measured one from the Crystallography Open Database"}, "values": {"static_permittivity": 9.42, "electronic_permittivity": 2.92, "ionic_permittivity": 6.5, "refractive_index": 1.71, "principal_refractive_indices": [1.692, 1.71, 1.721], "birefringence": 0.029, "reflectance_below_the_gap": 0.068, "electronic_polarisability_Å3_per_formula_unit": 7.61, "static_permittivity_tensor": [[10.4, 0, -0.1], [0, 9.37, 0], [-0.1, 0, 8.51]], "electronic_permittivity_tensor": [[2.96, 0, 0.01], [0, 2.86, 0], [0.01, 0, 2.93]], "born_charges_e": [{"site": "Ca", "mean": 2.48, "tensor": [[2.44, -0.01, 0.01], [0.01, 2.52, 0.08], [0.01, -0.13, 2.47]]}, {"site": "Be", "mean": 1.84, "tensor": [[1.99, -0.12, -0.04], [0.03, 1.69, -0.05], [0.04, 0.01, 1.83]]}, {"site": "B1", "mean": 2.08, "tensor": [[2.51, 0.09, -0.06], [0.01, 1.51, -0.82], [0.05, -0.96, 2.21]]}, {"site": "B2", "mean": 2.42, "tensor": [[2.38, 0.17, 0.06], [-0.06, 2.4, -0.09], [-0.09, 0.06, 2.46]]}, {"site": "O1", "mean": -1.75, "tensor": [[-2.11, 0.27, 0.26], [0.2, -1.43, -0.29], [0.22, -0.41, -1.69]]}, {"site": "O2", "mean": -1.77, "tensor": [[-2.15, -0.17, -0.01], [-0.17, -1.61, -0.19], [-0.03, -0.18, -1.55]]}, {"site": "O3", "mean": -1.81, "tensor": [[-1.53, -0.1, 0.06], [-0.08, -1.69, 0.52], [0.05, 0.66, -2.2]]}, {"site": "O4", "mean": -1.74, "tensor": [[-1.74, -0.17, 0.04], [-0.19, -1.94, 0.45], [0.1, 0.47, -1.55]]}, {"site": "O5", "mean": -1.74, "tensor": [[-1.78, 0.32, -0.32], [0.26, -1.45, 0.46], [-0.36, 0.62, -1.99]]}], "infrared_active_frequencies_cm-1": [118, 122, 151, 157, 167, 173, 187, 226, 238, 247, 256, 257, 291, 315, 364, 398, 422, 446, 456, 489, 511, 556, 562, 567, 582, 614, 664, 692, 698, 700, 703, 760, 761, 792, 797, 835, 835, 849, 861, 872, 938, 978, 1007, 1023, 1067, 1117, 1117, 1259, 1261, 1389, 1440], "permittivity_that_each_adds": [0.02, 0.04, 0.01, 0.98, 1.45, 1.44, 0.14, 0.19, 0.01, 0.24, 0.0, 0.16, 0.0, 0.18, 0.0, 0.05, 0.0, 0.01, 0.01, 0.02, 0.02, 0.0, 0.02, 0.06, 0.01, 0.0, 0.01, 0.06, 0.06, 0.04, 0.01, 0.09, 0.06, 0.03, 0.0, 0.01, 0.08, 0.02, 0.12, 0.22, 0.05, 0.08, 0.23, 0.0, 0.02, 0.07, 0.01, 0.09, 0.0, 0.07, 0.04], "other_optical_frequencies_cm-1": [64, 88, 109, 151, 159, 162, 173, 201, 202, 208, 239, 243, 250, 253, 275, 286, 295, 370, 399, 401, 446, 456, 492, 511, 557, 564, 569, 589, 611, 661, 690, 699, 704, 709, 760, 763, 792, 798, 836, 849, 854, 861, 874, 938, 983, 1023, 1068, 1094, 1117, 1174, 1257, 1258, 1395, 1396], "highest_polar_longitudinal_frequency_cm-1": 1476}, "ground_state": {"method": "r²SCAN", "program": "dft", "energy_above_hull_meV_per_atom": 0, "magnetic_order": "none"}, "notes_on_the_results": {"notes": ["Of the 6.50 that the ions add to the mean permittivity, 1.45 comes from the vibration at 167 cm⁻¹ (kinetic energy 56% Ca and 36% O), 1.44 from that at 173 cm⁻¹ (69% Ca and 26% O) and 0.98 from that at 157 cm⁻¹ (56% O and 38% Ca). The polar vibrations' mean frequency, weighted by what each adds and taken over inverse squares, is 202 cm⁻¹.", "The lowest optical vibration's kinetic energy is 46% O, 36% Ca and 12% B, and the highest one's 70% B and 29% O.", "The structure's symmetry forbids piezoelectricity."]}, "run_times": {"this_property": ["r²SCAN DFPT Γ-point phonons, permittivity and Born charges with their ground state (36 atoms, 32 k-points, further k-points of its own for the field's response): 3.5 min on 16 vCPUs (Intel Xeon)."]}}